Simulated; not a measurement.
{"formula": "Ra3VO5", "space_group": "I4/mcm", "property": "Bader charges", "method": {"name": "r²SCAN+U (U = 1 eV on V), with Bader's analysis of the density", "program": "our DFT code", "known_error": "In our tests on over 100 crystals, our DFT code's and VASP's mean charges of an element differed by 0.01 e in the median, and by about 0.3 e at most, in perchlorates, where our DFT code's match a calculation with all the electrons."}, "notes": ["Sites are numbered by element in the order of the structure's list, and are given only where an element's atoms differ by 0.05 e or more.", "A Bader charge is not an oxidation state: in a salt it's usually smaller, and in an alloy it also counts how the atoms share the space.", "Our own script averages the atoms' charges, and gives any maximum of the density on a bond between two like atoms of a non-metal or metalloid to those atoms.", "The values leave out spin–orbit coupling.", "The remaining notes are on the crystal's structure and ground state.", "Nearly all the compounds of Ra from which the hull is built are copies of like elements' compounds, so a missing competing phase is likelier than usual.", "r²SCAN+U can choose the wrong magnetic order, or give one to a crystal that really has none.", "A U can give moments to a compound with one d electron that really has none, as it does the metal SrVO₃, and VO₂, whose ions really pair."], "caution": "The crystal's structure or ground state is in some doubt; see the notes after the results.", "structure": {"cell": {"a": 7.506, "c": 12.083}, "sites": [["Ra", "4a", 0, 0, 0.25], ["Ra", "8h", 0.1811, 0.6811, 0], ["V", "4b", 0, 0.5, 0.25], ["O", "4c", 0, 0, 0], ["O", "16l", 0.1323, 0.6323, 0.3422]], "relaxed_in": "r²SCAN+U (U = 1 eV on V)", "starting_structure": "a guess, made by putting other elements into another crystal's structure, with its cell estimated from like compounds, by learned potentials and a fit to DFT's volumes"}, "values": {"mean_charges_e": {"Ra": 1.59, "V": 2.02, "O": -1.36}, "charges_of_unlike_sites_e": {"O1": -1.51, "O2": -1.32}, "mean_basin_volumes_Å3": {"Ra": 27.0, "V": 8.3, "O": 16.2}}, "ground_state": {"method": "r²SCAN+U", "program": "our DFT code", "energy_above_hull_meV_per_atom": 0, "magnetic_order": "antiferromagnetic", "kind_of_order_is_decided_in_this_method": false}, "notes_on_the_results": {"notes": ["The remaining notes are on the crystal's structure and ground state.", "The magnetic order is undecided, since the lowest states are too close to rank with confidence.", "The gap depends on the order: in r²SCAN+U and on the same k-points, another state, with a net moment of 1.0 μB per formula unit, has a gap that is 0.20 eV narrower."]}, "run_times": {"this_property": ["Our DFT code, r²SCAN+U single point with Bader charges (18 atoms, 5×5×5 k-mesh, spin-polarised): 66 s on 16 vCPUs (Intel Xeon)."]}}